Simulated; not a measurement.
{"formula": "CdZnGe2As4", "space_group": "I-4", "property": "second-order optical susceptibility", "method": {"name": "r²SCAN perturbation theory to third order, for the electrons at low frequency with the ions held", "program": "The DFT code, with our own scripts for the figures over directions", "known_error": "The error of these figures isn't known, since our tests against measurement counted no such run."}, "notes": ["The response has local fields but no excitons, and keeps r²SCAN's own gap, which is about 0.3 eV on its k-mesh, though a mesh can miss the band edges.", "A direction in square brackets is a lattice vector's."], "caution": "Some of these results are doubtful; see the notes after them.", "values": {"powder_d_pm_per_V": null, "largest_d_with_pump_and_harmonic_polarised_alike_pm_per_V": null}, "structure": {"cell": {"a": 5.818, "c": 11.29}, "sites": [["Cd", "2a", 0, 0, 0], ["Zn", "2c", 0, 0.5, 0.25], ["Ge", "2b", 0, 0, 0.5], ["Ge", "2d", 0, 0.5, 0.75], ["As", "8g", 0.2352, 0.2386, 0.6298]], "relaxed_in": "r²SCAN", "starting_structure": "a calculated one from the Open Quantum Materials Database"}, "ground_state": {"method": "r²SCAN", "program": "dft", "energy_above_hull_meV_per_atom": 10, "magnetic_order": "none"}, "notes_on_the_results": {"notes": ["This run failed a check, so its figures are only in these notes, as calculated, and aren't given as values. In r²SCAN the least direct gap is only 0.32 eV, under our limit of 0.7 eV, below which a response of third order depends strongly on the gap, and may not be converged.", "d = χ⁽²⁾/2 in pm/V, with x, y and z along a, b and c: d₁₄ = +367, d₃₁ = +2.16, and symmetry gives the rest.", "Kurtz and Perry's root mean square over orientations, as for a powder, is 310 pm/V. With the pump and its harmonic polarised alike, d reaches 424 pm/V, along [221].", "The electrons' refractive index at low frequency is 3.781 for light polarised across c and 3.897 along it. Miller's ratio, the powder's d over the cube of the mean susceptibility of 13.6, is 0.124 pm/V. The run bounds its own numerical error at 1.43 pm/V in an entry of d.", "The remaining notes are on the crystal's structure and ground state.", "In r²SCAN, a gap as narrow as this crystal's is often half the real one, or less."]}, "run_times": {"this_property": ["r²SCAN DFPT Raman tensors and χ⁽²⁾ with their ground state (8 atoms, 4×4×4 k-mesh, 8×8×8 k-mesh for the density and further k-points of its own for the field's response): 36 min on 16 vCPUs (AMD EPYC)."]}}